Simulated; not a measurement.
{"formula": "MgMoO4", "space_group": "I4_1/amd", "property": "Seebeck coefficient against doping and temperature", "of": {"carriers": "holes"}, "method": {"name": "Boltzmann equation at a constant relaxation time, on HSE06's bands with spin–orbit coupling, as our own script fitted them to its levels and r²SCAN's", "program": "The DFT code and BoltzTraP2 26.3.1", "known_error": "In our only tests with gaps over 1 eV in r²SCAN, on three oxides and TiCoSb, whose gaps reach 2.2 eV, it fell short of all 14 measured coefficients, typically by a third."}, "notes": ["BoltzTraP2 interpolated the bands from 113 k-points that symmetry leaves distinct, and misses further points near the edges by about 1 meV.", "Each mass is that of one parabolic band with as many holes and the same conductivity or Seebeck coefficient.", "The values without an axis are for grains of all orientations side by side.", "While one sign of carrier conducts, the coefficient depends on how the relaxation time changes with energy, and not on its length. The second set of values has scattering in proportion to the density of states, which in doped crystals missed measurements by more, nearly always falling short, and sometimes had the wrong sign.", "Doping only moves the Fermi level in the static crystal's bands, which is crude at 10²¹ per cm³. Phonon drag and polarons are left out, and whether the crystal can be so doped or so heated isn't calculated.", "The remaining notes are on the crystal's structure and ground state.", "In a wide-gap oxide of Ti, V, Nb, Ta, Mo or W, the gap in r²SCAN is typically 0 to 15% below the measured edge of absorption, by our tests."], "caution": "Some of these results are doubtful; see the notes after them.", "structure": {"origin_choice": 2, "cell": {"a": 6.725, "c": 6.638}, "sites": [["Mg", "4a", 0, 0.75, 0.125], ["Mo", "4b", 0, 0.25, 0.375], ["O", "16h", 0, 0.0402, 0.2152]], "relaxed_in": "r²SCAN", "starting_structure": "a guess, made by putting other elements into a known structure and scaling its cell"}, "values": {"net_doping_per_cm3": [1e+18, 1e+19, 1e+20, 1e+21], "seebeck_coefficient_microvolt_per_K": {"300 K": [780, 582, 387, 206], "600 K": [864, 665, 467, 270], "900 K": [897, 699, 500, 302]}, "seebeck_coefficient_with_scattering_by_density_of_states_microvolt_per_K": {"300 K": [684, 486, 293, 137], "600 K": [806, 608, 411, 224], "900 K": [859, 661, 463, 268]}, "seebeck_coefficient_by_axis_microvolt_per_K": {"a": {"300 K": [777, 579, 383, 203], "600 K": [867, 668, 470, 275], "900 K": [905, 707, 509, 311]}, "c": {"300 K": [784, 586, 391, 209], "600 K": [860, 662, 464, 266], "900 K": [888, 690, 491, 292]}}, "conductivity_over_relaxation_time_1e18_per_ohm_m_s": {"300 K": [0.007, 0.07, 0.71, 7.4], "600 K": [0.0071, 0.071, 0.71, 7.1], "900 K": [0.0065, 0.065, 0.65, 6.5]}, "conductivity_over_relaxation_time_by_axis_1e18_per_ohm_m_s": {"a": {"300 K": [0.0055, 0.055, 0.55, 5.6], "600 K": [0.0055, 0.055, 0.55, 5.5], "900 K": [0.0052, 0.052, 0.52, 5.1]}, "c": {"300 K": [0.01, 0.1, 1.0, 11], "600 K": [0.01, 0.1, 1.0, 10], "900 K": [0.0092, 0.092, 0.92, 9.1]}}, "fermi_level_below_the_valence_band_top_eV": {"300 K": [-0.16, -0.1, -0.03, 0.04], "600 K": [-0.38, -0.26, -0.14, -0.01], "900 K": [-0.62, -0.44, -0.27, -0.08]}, "conductivity_mass_in_electron_masses": {"300 K": [4.0, 4.0, 4.0, 3.8], "600 K": [3.9, 3.9, 3.9, 3.9], "900 K": [4.3, 4.3, 4.3, 4.4]}, "seebeck_mass_in_electron_masses": {"300 K": [9.2, 9.3, 9.4, 10], "600 K": [8.8, 8.8, 8.8, 8.6], "900 K": [7.6, 7.6, 7.6, 7.4]}, "highest_power_factor_over_relaxation_time_1e10_W_per_m_K2_s": {"300 K": 31, "600 K": 52, "900 K": 59}, "doping_at_that_power_factor_per_cm3": {"300 K": 1e+21, "600 K": 1e+21, "900 K": 1e+21}, "seebeck_coefficient_at_that_power_factor_microvolt_per_K": {"300 K": 206, "600 K": 270, "900 K": 302}, "gap_of_these_bands_eV": 5.18}, "ground_state": {"method": "r²SCAN", "program": "dft", "energy_above_hull_meV_per_atom": 88, "magnetic_order": "none"}, "notes_on_the_results": {"notes": ["The bands are r²SCAN's, corrected by a fit to HSE06's own levels at 44 k-points. Near the edges the fit misses a point that is left out of it by about 2 meV, on average.", "The bands have a gap of 5.18 eV, against a gap of 4.12 eV in r²SCAN with spin–orbit coupling.", "Within 0.3 eV of their top, the valence bands have maxima at Γ (one valley), at Γ (one valley, 0.05 eV lower), at Γ (one valley, 0.09 eV lower), at a point near k = (0.1, 0.1, 0) (one valley, 0.19 eV lower) and further off at other points. Here k is in the reciprocal axes of the conventional cell. Valleys with a barrier of under 15 meV between them count as one.", "The highest power factor is sought among the dopings of 10¹⁷ to 10²¹ per cm³ that give the coefficient the carriers' own sign, and leave the Fermi level within 0.5 eV of the gap. At 300, 600 and 900 K it is still rising at one of those limits.", "The remaining notes are on the crystal's structure and ground state.", "The crystal lies 88 meV per atom above another structure of this formula, a measured one (COD 2300504) in space group C2/m."]}, "run_times": {"this_property": ["r²SCAN+SOC single point with band energies, 2 runs (12 atoms, 4×4×4 k-mesh): 5 s (bands at 36 k-points) and 19 s (bands at 105 k-points) on 16 vCPUs (AMD EPYC).", "r²SCAN+SOC single point with band energies (12 atoms, 4×4×4 k-mesh, bands at 6 k-points): 13 s on 4 vCPUs (Intel Xeon).", "Gaussian-process model of a hybrid's correction to the bands, 3 runs: 2 s each on 4 vCPUs (AMD EPYC), summing to 6 s.", "HSE06+SOC single point with band energies, 2 runs (12 atoms, 3×3×3 k-mesh, light settings): 43 s (bands at 17 k-points) and 1.7 min (bands at 21 k-points) on 16 vCPUs.", "BoltzTraP2, band interpolation and Boltzmann transport (12 atoms, 12 bands, 113 irreducible k-points): 7 s on 4 vCPUs (AMD EPYC).", "BoltzTraP2, band interpolation and search for valleys (12 atoms, 12 bands, 113 irreducible k-points): 3 s on 4 vCPUs (AMD EPYC).", "Together these used 47 vCPU-minutes."]}}